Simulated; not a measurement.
{"formula": "Fr3WF8", "space_group": "I-42m", "property": "magnetic ground state among collinear orders", "method": {"name": "r²SCAN+U (U = 3 eV on W)", "program": "dft", "known_error": "On oxides and halides with a U in our tests, it told rightly whether a magnet has a net moment or is an antiferromagnet in 158 of 184, missed measured ordered moments by 0.3 μB on average, and gave an order to 10 of 11 that really have none."}, "notes": ["The moments are spins alone, and a site's is that within a sphere whose radius is about 0.4 of its atom's shortest bond. That holds only a third to three quarters of a 4d or 5d ion's spin.", "The values with spin–orbit coupling rest on a further run, with no atom moved and the spins started along c. All the others leave it out.", "Nearly all the compounds of Fr from which the hull is built are copies of like elements' compounds, so a missing competing phase is likelier than usual.", "The gap in r²SCAN+U may be too narrow, but a U on Mo or W can also open a gap in a crystal that is really a metal.", "The magnetic orders were compared without spin–orbit coupling, which is strong on W, and can change which is lowest.", "A U can give moments to a compound with one d electron that really has none, as it does the metal SrVO₃, and VO₂, whose ions really pair."], "caution": "Some of these results are doubtful; see the notes after them.", "values": {"magnetic_order": "ferromagnetic", "kind_of_order_is_decided_in_this_method": false, "net_moment_μB_per_formula_unit": 1.0, "magnetisation_T": 0.048, "site_moments_μB": {"W": 0.51}, "with_spin_orbit": {"sizes_of_spin_moments_μB": {"W": 0.51}, "net_spin_moment_μB_per_formula_unit": 0.99}, "without_it_on_the_same_k_points": {"sizes_of_spin_moments_μB": {"W": 0.51}, "net_spin_moment_μB_per_formula_unit": 1.0}, "list_of_orders": [{"order": "spins opposed in half of the W–W pairs at 6.90 Å and all at 7.27 Å", "energy_meV_per_magnetic_atom": -0.1}, {"order": "spins opposed in all of the W–W pairs at 6.90 Å and none at 7.27 Å", "energy_meV_per_magnetic_atom": -0.1}, {"order": "spins opposed in half of the W–W pairs at 6.90 Å and half at 7.27 Å", "energy_meV_per_magnetic_atom": 0.0}, {"order": "parallel spins", "energy_meV_per_magnetic_atom": 0}]}, "structure": {"cell": {"a": 7.27, "c": 9.213}, "sites": [["Fr", "2a", 0, 0, 0], ["Fr", "4d", 0, 0.5, 0.25], ["W", "2b", 0, 0, 0.5], ["F", "8i", 0.1139, 0.1139, 0.3246], ["F", "8i", 0.1884, 0.1884, 0.5654]], "relaxed_in": "r²SCAN+U (U = 3 eV on W)", "starting_structure": "a guess, made by putting other elements into another crystal's structure, with its cell estimated from like compounds, by learned potentials and a fit to DFT's volumes"}, "ground_state": {"method": "r²SCAN+U", "program": "dft", "energy_above_hull_meV_per_atom": 0}, "notes_on_the_results": {"notes": ["By their coarse meshes of k-points, the list's energies can be several meV off.", "The lowest orders that were compared lie within 1 meV per magnetic atom of each other, so in this method the crystal would order only below about 10 K, if at all, unless other pairs of spins couple more strongly.", "The magnetic order is undecided, since the lowest states are too close to rank with confidence. One of them has opposed spins and no net moment, and the values are for another.", "No state is clearly lower than this one, of those found from five collinear starts. The list's distances and energies, per W, are from rougher runs with fewer k-points, on the structure relaxed from parallel spins. With the full k-points, and relaxed only where that promised a gain, the best other state lies 0.1 meV per W lower. That is so slight that parallel spins are shown by convention. The gap depends on the order: in r²SCAN+U and on the same k-points, another state, with opposed spins and no net moment, has a gap that is 0.12 eV wider. The list leaves out the state without moments, which lies at +960.", "The electrons with a U may settle in several states, and this is the lowest that a search found in this cell."]}}